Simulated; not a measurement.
{"formula": "HgZnSe2", "space_group": "Pna2_1", "property": "surface energy and band edges", "of": {"face": "(0 1 0)", "termination": "Se, with HgZn at 0.12 Å beneath it as cut"}, "method": {"name": "r²SCAN+rVV10 on a slab, with HSE06 for the band edges that are marked so", "program": "dft", "known_error": "In our tests on ten faces, ionisation energies were on average 0.4 eV off in HSE06 and 0.8 in r²SCAN, and up to 1.1 and 1.7 too low (MgO), and seven faces' affinities 0.3 and 0.4 eV off on average, and up to 0.9 and 1.2; the surface energy is untested."}, "notes": ["The cut breaks 4.1 Hg–Se (2.66 Å) and 4.1 Zn–Se (2.44 Å) bonds per nm², for the two new faces together.", "The slab is bare and stoichiometric. A learned potential (PET-OMat) chose its cut and starting positions, from which r²SCAN+rVV10 relaxed it, with its middle held. A reconstruction may have been missed.", "The values leave out spin–orbit coupling.", "The remaining notes are on the crystal's structure and ground state.", "Without spin–orbit coupling, a narrow gap in r²SCAN+rVV10 of a compound of Sb, Te, Hg or Tl can be too wide as well as too narrow."], "structure": {"cell": {"a": 7.162, "b": 8.323, "c": 6.83}, "sites": [["Hg", "4a", 0.0875, 0.1241, 0], ["Zn", "4a", 0.0788, 0.6255, 0.0027], ["Se", "4a", 0.0678, 0.6113, 0.6452], ["Se", "4a", 0.0963, 0.1387, 0.6113]], "relaxed_in": "r²SCAN+rVV10", "starting_structure": "a calculated one from the Alexandria database", "slab": {"atoms": 48, "thickness_A": 25.0, "surface_cell": {"a": 6.83, "b": 7.16, "gamma": 90.0}}}, "values": {"surface_energy_J_per_m2": 0.38, "ionisation_energy_eV": 5.63, "electron_affinity_eV": 5.11, "ionisation_energy_hse06_eV": 5.93, "electron_affinity_hse06_eV": 4.85, "gap_at_face_eV": 0.52, "tensile_surface_stress_averaged_over_directions_N_per_m": 0.3, "outer_atoms_move_out_from_slab_middle_A": {"Se": 0.17}}, "ground_state": {"method": "r²SCAN+rVV10", "program": "dft", "energy_above_hull_meV_per_atom": 20, "magnetic_order": "none"}, "run_times": {"this_property": ["The learned potential PET-OMat, first guess at the structure, which DFT may not use (16 atoms): 7 s on 4 vCPUs (AMD EPYC).", "The learned potential PET-OMat, screening and relaxations of candidate slabs, 3 runs (at most 128 atoms): from 48 s (1 face) to 7.0 min (13 faces) on 16 vCPUs (AMD EPYC), summing to 8.8 min.", "r²SCAN+rVV10 relaxation in a fixed cell, 8 runs (cell with vacuum): from 59 s (32 atoms, 16 k-points, 4 steps) to 2.2 min (48 atoms, 12 k-points, 7 steps) on 16 vCPUs (AMD EPYC), summing to 10 min.", "r²SCAN+rVV10 single point, 17 runs: from 10 s (16 atoms, 100 k-points) to 69 s (48 atoms, 15 k-points, cell with vacuum) on 16 vCPUs (AMD EPYC), summing to 10 min.", "r²SCAN+rVV10 single point with band energies, 4 runs (48 atoms, cell with vacuum): from 1.8 min (15 k-points, bands at 17 k-points) to 2.2 min (20 k-points, bands at 20 k-points) on 16 vCPUs (AMD EPYC), summing to 7.6 min.", "r²SCAN+rVV10 single point with band energies (16 atoms, 54 k-points, bands at 1 k-point): 23 s on 4 vCPUs (AMD EPYC).", "HSE06 single point (16 atoms, 54 k-points): 32 s on 32 vCPUs (AMD EPYC).", "HSE06 single point, 4 runs (32 atoms, cell with vacuum): from 1.8 min to 2.2 min (both of those: 6 k-points) on 16 vCPUs (AMD EPYC), summing to 8.2 min.", "Together these used 12 vCPU-hours.", "These runs were for 4 cuts of its faces together."]}}